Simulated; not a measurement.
{"formula": "Tl2Sn(BO3)2", "space_group": "R-3m", "property": "spin–orbit splittings at the band edges", "method": {"name": "r²SCAN with spin–orbit coupling", "program": "dft", "known_error": "In our tests on 11 semiconductors with no atom heavier than tellurium, r²SCAN's split-off energies were typically 5% under the measured ones (in Carrier and Wei, arXiv:cond-mat/0403409), while its gaps are usually too narrow, and its spin splittings have had only one test against measurement (Sakano et al., arXiv:1205.3005)."}, "notes": ["The bands, and so the gap, were made self-consistent with spin–orbit coupling, with no atom moved.", "The crystal has an inversion, which with time reversal keeps every level twofold, so no band's spins are split.", "The remaining notes are on the crystal's structure and ground state.", "The gap in r²SCAN+rVV10 is typically 20 to 30% too narrow, by our tests."], "caution": "The crystal's structure or ground state is in some doubt; see the notes after the results.", "structure": {"cell": {"a": 5.202, "c": 19.374}, "sites": [["Tl", "6c", 0, 0, 0.2101], ["Sn", "3a", 0, 0, 0], ["B", "6c", 0, 0, 0.3928], ["O", "18h", 0.1524, 0.8476, 0.6035]], "relaxed_in": "r²SCAN+rVV10", "starting_structure": "a calculated one from the Alexandria database"}, "values": {"r²SCAN_gap_without_the_coupling_eV": 3.63, "r²SCAN_gap_with_the_coupling_eV": 3.64, "valence_top_at": "Γ", "conduction_bottom_at": "Γ", "valence_spin_splitting_meV": 0, "valence_spin_splitting_coefficient_α_eV_Å": 0, "conduction_spin_splitting_meV": 0, "conduction_spin_splitting_coefficient_α_eV_Å": 0}, "ground_state": {"method": "r²SCAN+rVV10", "program": "dft", "energy_above_hull_meV_per_atom": 37, "magnetic_order": "none"}, "notes_on_the_results": {"notes": ["Without the coupling, neither edge is a threefold level that lies clear of the other bands, so no split-off energy is given.", "The remaining notes are on the crystal's structure and ground state.", "The crystal's strongest bonds, judged by their lengths, formed layers before its relaxation, and now form a three-dimensional network."]}, "run_times": {"this_property": ["r²SCAN single point, 2 runs (11 atoms): 6 s (108 k-points) and 8 s (245 k-points) on 4 vCPUs (Intel Xeon).", "r²SCAN single point with band energies, 2 runs (11 atoms, 108 k-points): 6 s (bands at 3 k-points) and 10 s (bands at 50 k-points) on 4 vCPUs (Intel Xeon).", "r²SCAN+SOC single point with band energies (11 atoms, 108 k-points, with a search for the band edges over many further k-points): 9 s on 16 vCPUs (Intel Xeon).", "Together these used 4.4 vCPU-minutes."]}}